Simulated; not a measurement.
{"formula": "EuMgRuH6", "space_group": "F-43m", "property": "magnetocrystalline anisotropy and orbital moments", "method": {"name": "r²SCAN with spin–orbit coupling, by second variation with a local stand-in for r²SCAN's exchange–correlation kernel in the spins' response", "program": "dft", "known_error": "On insulators of Gd and Eu in our tests, the results that passed our checks missed the measured anisotropy by up to 0.4 meV for each such atom."}, "notes": ["The finest k-mesh has 216 points, with 60 empty bands and a smearing of 0.05 eV.", "No self-consistent runs were made, and second variation alone can be far off for an f shell.", "By its cubic symmetry the crystal has no anisotropy of second order.", "The remaining notes are on the crystal's structure and ground state.", "r²SCAN can make the volume of a compound of divalent Eu 5% too small.", "r²SCAN puts europium's filled 4f states too high, so the real gap may be much wider than r²SCAN's.", "r²SCAN can choose the wrong magnetic order, or give one to a crystal that really has none."], "values": {"anisotropy_constant_MJ_per_m3": null}, "structure": {"cell": {"a": 7.071}, "sites": [["Eu", "4a", 0, 0, 0], ["Mg", "4b", 0.5, 0.5, 0.5], ["Ru", "4c", 0.25, 0.25, 0.25], ["H", "24g", 0.0093, 0.25, 0.25]], "relaxed_in": "r²SCAN", "starting_structure": "a calculated one, made by putting other elements into a structure from the Materials Project or the Crystallography Open Database and relaxing it with the learned potential PET-OMat"}, "ground_state": {"method": "r²SCAN", "program": "dft", "energy_above_hull_meV_per_atom": 39, "magnetic_order": "ferromagnetic"}, "notes_on_the_results": {"notes": ["None of the figures below is given as a value, since in r²SCAN Eu's f shell has an orbital moment of 0.20 μB against its spin, so it isn't just half filled, and semilocal functionals misjudge f levels that lie so near the Fermi level.", "Spin–orbit coupling is added to the collinear state by second variation. In r²SCAN the spin moments within atomic spheres are Eu 6.64 μB. The net spin moment gives μ₀M = 0.92 T. Without spin–orbit coupling, and on a rough k-mesh, the gap is about 0.1 eV.", "Orbital moments within atomic spheres, in second variation, with the spins along a, and positive where parallel to the atom's spin: Eu −0.202; Ru 0.002 μB."]}, "run_times": {"this_property": ["r²SCAN single point with force-theorem magnetic anisotropy (9 atoms, 6×6×6 k-mesh, spin-polarised): 37 s on 4 vCPUs (Intel Xeon)."]}}